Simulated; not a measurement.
{"formula": "PdAg2Al6", "space_group": "Immm", "property": "electric field gradients and quadrupole couplings", "method": {"name": "r²SCAN", "program": "our DFT code", "known_error": "In our tests on 74 crystals, 83 quadrupole couplings of various elements lay typically 10% from the measured ones, and within 25% four times in five, though small ones can be far off."}, "notes": ["The gradients are for atoms at rest. Vzz is the tensor's principal value of largest size. A coupling is the size of eQVzz/h, for the isotope's tabulated quadrupole moment Q (Stone, IAEA, INDC(NDS)-0833, 2021). A site's number counts its element's sites in the structure's order.", "The gradient at Pd is what is left of large parts that cancel. In our repeats of gradients over 0.3 × 10²¹ V/m² that passed our other checks, our DFT code's and VASP's sizes differed by over a quarter at 3 of 36 sites of Pd and 12 of 55 of Pt."], "caution": "Some of these results are doubtful; see the notes after them.", "structure": {"cell": {"a": 4.235, "b": 6.024, "c": 12.706}, "sites": [["Pd", "2a", 0, 0, 0], ["Ag", "4i", 0, 0, 0.3339], ["Al", "4h", 0, 0.2617, 0.5], ["Al", "8l", 0, 0.2444, 0.1628]], "relaxed_in": "r²SCAN", "starting_structure": "a calculated one from the Alexandria database"}, "values": {"sites": {"Pd": {"Vzz_1e21_V_per_m2": 0.79, "asymmetry": 0.75, "isotope": "105Pd", "quadrupole_coupling_size_MHz": 12.7, "highest_NQR_line_MHz": 3.49}, "Ag": {"Vzz_1e21_V_per_m2": -0.65, "asymmetry": 0.02}, "Al1": {"Vzz_1e21_V_per_m2": -0.95, "asymmetry": 0.81, "Vzz_axis": "along a", "isotope": "27Al", "quadrupole_coupling_size_MHz": 3.36, "highest_NQR_line_MHz": 0.918}, "Al2": {"Vzz_1e21_V_per_m2": -0.84, "asymmetry": 0.01, "Vzz_axis": "towards a neighbouring Pd", "isotope": "27Al", "quadrupole_coupling_size_MHz": 2.99, "highest_NQR_line_MHz": 0.896}}}, "ground_state": {"method": "r²SCAN", "program": "our DFT code", "energy_above_hull_meV_per_atom": 15, "magnetic_order": "none"}, "notes_on_the_results": {"notes": ["By Löwdin's projections, Al1's p orbital along the axis of Vzz holds 0.74 electrons, and the two across it 0.72 each on average; Al2's p orbital along the axis of Vzz holds 0.75 electrons, and the two across it 0.73 each on average. These counts move charge from anions to cations, so they compare only between sites with like neighbours, and to about 0.03 electron. In our tests an imbalance of under 0.2 electron followed the gradient poorly.", "At Pd and Ag, a coarser mesh of k-points may change the gradient by up to a quarter, or by 0.04 × 10²¹ V/m² where it is small.", "Where the asymmetry is near 1, Vzz's sign and axis say little."]}, "run_times": {"this_property": ["Our DFT code, r²SCAN single point with electric field gradients, 2 runs (9 atoms): 6 s (1,125 k-points) and 14 s (2,560 k-points) on 16 vCPUs (AMD EPYC).", "Our DFT code, r²SCAN single point (9 atoms, 540 k-points): 20 s on 4 vCPUs (AMD EPYC).", "Together these used 6.7 vCPU-minutes."]}}